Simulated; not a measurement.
{"formula": "Rb3NaU3Se8", "space_group": "C2/m", "property": "orbital make-up of the electronic states", "method": {"name": "r²SCAN+rVV10, with Löwdin's projections of the states", "program": "our DFT code", "known_error": "In our tests on 61 crystals, our DFT code and VASP agreed within 0.05 eV on a centre and 1 point on a share nine times in ten, but another choice of orbitals often changes a share by 10 to 60% of itself, and typically moves a centre by 0.1 eV, or by 0.3 for an early metal's d and 0.7 for a metal's p."}, "notes": ["Our DFT code projects the states on free atoms' orbitals, made orthogonal by Löwdin's method, and our own script averages over energy, so counts and shares are approximate.", "A shell's centre is the mean energy of the middle 80% of its filled states, over all its element's atoms, and its marks are the means around their 10% and 90% points. Its count includes its share of the bonds, so a formally empty shell has one too.", "Energies are from the valence-band top, and states are counted down to −12 eV, or −17 for Rb 4p, U 6d and Se 4p. A shell may have gaps between its marks, so its centre is a mean and needn't be a level. Weight in a distant band can pull a mark far out, and the centre too.", "In reality the 5f states of U are much changed by spin–orbit coupling and by correlation, which are left out, so their figures are only a rough guide.", "The shares of the highest filled and the lowest empty state are means over any states that are degenerate with them. Those within 0.3 eV can differ, since a flatter band nearby can outweigh that state.", "The rest of the states lies in shells that aren't named, such as most elements' outer s, or in no orbital, as between the atoms. Most metals' empty p shells aren't projected on, so their neighbours' counts and shares take in part of that weight.", "The d shell of U is wide enough to take in part of the neighbours' states, so its weight in the filled states can be too high.", "These states are calculated without spin–orbit coupling, which would split Rb 4p and Se 4p.", "The remaining notes are on the crystal's structure and ground state.", "A partly filled 5f shell has several states in r²SCAN, and a calculation can end in one that is up to 0.1 eV per atom above the lowest, with another gap and another ranking of the magnetic orders.", "The ground state's moments on uranium are the spins alone, without the orbital moments that spin–orbit coupling brings. The real moments on uranium, and their order, may be quite different, or they may vanish.", "r²SCAN puts the filled 5f levels of uranium too high and the empty ones too low, so the real gap may be much wider than r²SCAN's.", "r²SCAN+rVV10 can choose the wrong magnetic order, or give one to a crystal that really has none."], "caution": "The crystal's structure or ground state is in some doubt; see the notes after the results.", "structure": {"cell": {"a": 14.622, "b": 8.477, "c": 9.374, "beta": 122.03}, "sites": [["Rb", "2a", 0, 0, 0], ["Rb", "4e", 0.25, 0.25, 0], ["Na", "2d", 0, 0.5, 0.5], ["U", "2c", 0, 0, 0.5], ["U", "4f", 0.25, 0.25, 0.5], ["Se", "4i", 0.2337, 0, 0.6961], ["Se", "4i", 0.2606, 0, 0.3065], ["Se", "8j", 0.0229, 0.2355, 0.309]], "relaxed_in": "r²SCAN+rVV10", "starting_structure": "a calculated one from the Alexandria database"}, "values": {"filled_shells": {"Rb 4p": {"electrons_per_atom": 6.0, "centre_eV": -11.45, "lower_mark_eV": -12.0, "upper_mark_eV": -11.0}, "U 6d": {"electrons_per_atom": 2.3, "centre_eV": null, "lower_mark_eV": null, "upper_mark_eV": -2.1}, "U 5f": {"electrons_per_atom": 2.9, "centre_eV": -0.87, "lower_mark_eV": -2.2, "upper_mark_eV": -0.1}, "Se 4p": {"electrons_per_atom": 4.6, "centre_eV": -2.43, "lower_mark_eV": -3.6, "upper_mark_eV": -1.5}}, "shares_within_0.3_eV_of_the_valence_band_top_percent": {"U 5f": 85, "Se 4p": 7, "U 6d": 6, "the rest": 2}, "shares_within_0.3_eV_of_the_conduction_band_bottom_percent": {"U 5f": 80, "Se 4p": 10, "U 6d": 8, "the rest": 3}, "shares_of_the_highest_filled_state_percent": {"U 5f": 89, "Se 4p": 9, "the rest": 2}, "shares_of_the_lowest_empty_state_percent": {"U 5f": 86, "U 6d": 7, "Se 4p": 5, "the rest": 2}, "other_spins_edge_below_the_valence_band_top_eV": 1.18, "other_spins_edge_above_the_conduction_band_bottom_eV": 1.08, "top_and_bottom_have_opposite_spins": false}, "ground_state": {"method": "r²SCAN+rVV10", "program": "our DFT code", "energy_above_hull_meV_per_atom": 8, "magnetic_order": "ferromagnetic", "kind_of_order_is_decided_in_this_method": false}, "notes_on_the_results": {"notes": ["Part of U 6d lies far down, among the s bands, which pull its lower mark down to −12.6 eV, and can pull its centre too, which comes out at −4.16 eV, so neither is given as a value.", "The highest energy at which Rb 4p holds most of the states is −10.87 eV, and the next band begins 6.60 eV above that.", "The remaining notes are on the crystal's structure and ground state.", "The magnetic order is undecided, since the lowest states are too close to rank with confidence."]}, "run_times": {"this_property": ["Our DFT code, r²SCAN+rVV10 single point with density of states (15 atoms, 5×5×5 k-mesh, 9×9×9 k-mesh for the density of states, spin-polarised): 18 min on 16 vCPUs (Intel Xeon)."]}}